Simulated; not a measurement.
{"formula": "Zr2V3Ni", "space_group": "P6_3/mmc", "property": "magnetic ground state among collinear orders", "method": {"name": "r²SCAN", "program": "dft", "known_error": "On metals of V to Ni other than oxides and halides in our tests, it told rightly whether a magnet has a net moment or is an antiferromagnet in 82 of 96, made strong magnets' net moments 14% too large on average, and gave moments to 13 of 22 that have no magnetic order. Its competing phases and elements may have used any of our builds. Put on one zero, their energies agreed within 0.13 meV per atom in nine of ten, but about one magnetic run in fifty ended in another state."}, "notes": ["The moments are spins alone, and a site's is that within a sphere whose radius is about 0.4 of its atom's shortest bond.", "Plain r²SCAN's moments in the antiferromagnetic metals that we tested were about right where the measured ones are large, but 1 to 2 μB too high where those are about 2 μB or less. Plain r²SCAN also gives moments, small or large, to many metals that have no magnetic order."], "caution": "Some of these results are doubtful; see the notes after them.", "values": {"magnetic_order": "antiferromagnetic", "kind_of_order_is_decided_in_this_method": true, "net_moment_μB_per_formula_unit": 0.0, "site_moments_μB": {"Zr": [0.05, -0.05], "V": [0.8, -0.8, 0.36, -0.36]}, "list_of_orders": [{"order": "the ground state's order (spins opposed in 2/3 of the V–V pairs at 2.48 Å and none at 2.57 Å)", "energy_meV_per_magnetic_atom": -8.8}, {"order": "spins opposed in 2/3 of the V–V pairs at 2.48 Å and 2/3 at 2.57 Å (0.2 μB on V)", "energy_meV_per_magnetic_atom": -0.3}, {"order": "spins opposed in 2/3 of the V–V pairs at 2.48 Å and 2/3 at 2.57 Å (0.3 μB on V)", "energy_meV_per_magnetic_atom": -0.2}, {"order": "no moments", "energy_meV_per_magnetic_atom": 0}]}, "structure": {"cell": {"a": 5.07, "c": 8.585}, "sites": [["Zr", "4f", "1/3", "2/3", 0.058], ["V", "6h", 0.8304, 0.6608, 0.25], ["Ni", "2a", 0, 0, 0]], "relaxed_in": "r²SCAN", "starting_structure": "a calculated one, made by putting other elements into a structure from the Materials Project or the Crystallography Open Database and relaxing it with the learned potential PET-OMat"}, "ground_state": {"method": "r²SCAN", "program": "dft", "energy_above_hull_meV_per_atom": 27}, "notes_on_the_results": {"notes": ["By their coarse meshes of k-points, the list's energies can be several meV off.", "Spins are opposed in 2/3 of the V–V pairs at 5.07 Å and in none at 5.18 Å. The spins form (100) layers 1.4 to 3.0 Å apart, two up and two down. DFT often gives a metal weak moments that the real one lacks, so this one's may not be real.", "This is the lowest state found from 13 collinear starts. The list's distances and energies, per magnetic atom, are from rougher runs with fewer k-points, on the structure relaxed from parallel spins. With the two compared states relaxed and with the full k-points, this state lies 12.0 meV per magnetic atom below the state without moments. The atoms that count as magnetic here are 1/3 of the V.", "In its magnetic order, a distortion strains the crystal by up to 0.3%, which is averaged out in the structure that is given."]}}